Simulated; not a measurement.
{"formula": "AgAlSiO4", "space_group": "I-4", "property": "relaxed structure and formation energy", "method": {"name": "r²SCAN", "program": "dft", "known_error": "On oxides and halides in our tests, it missed measured formation enthalpies by 0.07 eV per atom and volumes by 1% on average. Its competing phases and elements may have used any of our builds. Put on one zero, their energies agreed within 0.13 meV per atom in nine of ten, but about one magnetic run in fifty ended in another state."}, "notes": ["A learned potential took the relaxation's first steps, and DFT finished it. No distortion of lower symmetry was looked for, except any that an order of spins or orbitals brings, so the crystal may be unstable against one.", "The hull is built from a list of measured and predicted phases of these elements, in the same method. Most of those were relaxed by a learned potential and then loosely by DFT, which in a few left the potential's cell as it was.", "In our tests the cohesive energies of 22 transition metals missed by 0.4 eV per atom on average, and a compound carries its elements' errors in proportion.", "The formation energy is relative to fcc Ag, fcc Al, diamond Si and O₂ molecules.", "r²SCAN puts Cu's and Ag's filled d levels too high, so such a compound's gap is typically 0.8 to 1.5 eV too narrow, and can close."], "values": {"formation_energy_eV_per_atom": -2.512, "energy_above_hull_meV_per_atom": 30, "cohesive_energy_eV_per_atom": 5.73, "band_gap_eV": 2.74, "gap_is_direct": false, "least_direct_gap_eV": 3.17, "density_g_per_cm3": 3.97, "volume_Å3_per_atom": 13.55, "magnetic_order": "none", "dimensions_of_bonding": 3, "is_polar": false, "nearest_neighbours_Å": {"Si–O": 1.63, "Al–O": 1.75, "Ag–O": 2.42}, "neighbours": {"Ag": "4 O at 2.42 Å [AgO₄, with angles of 99 and 132°]", "Al": "4 O at 1.75 Å [AlO₄ tetrahedron]", "Si": "4 O at 1.63 Å [SiO₄ tetrahedron]", "O": "1 Si at 1.63 Å, 1 Al at 1.75 Å (Si–O–Al 137°) and 1 Ag at 2.42 Å"}, "shortest_distances_of_other_pairs_Å": {"Ag–Si": 3.14, "Al–Si": 3.14, "Ag–Al": 3.53}, "lowest_mixture_of_other_formulas": [{"formula": "AgAlO2", "space_group": "P6_3/mmc", "share_of_atoms": 0.571, "formation_energy_eV_per_atom": -2.182, "structure_is_from": "the Materials Project"}, {"formula": "SiO2", "space_group": "P3_221", "share_of_atoms": 0.429, "formation_energy_eV_per_atom": -3.021, "structure_is_from": "the Materials Project"}], "energy_above_that_mixture_meV_per_atom": 30}, "structure": {"cell": {"a": 4.991, "c": 7.614}, "sites": [["Ag", "2a", 0, 0, 0], ["Al", "2b", 0, 0, 0.5], ["Si", "2c", 0, 0.5, 0.25], ["O", "8g", 0.1246, 0.2633, 0.3716]], "relaxed_in": "r²SCAN", "before_relaxation": {"source": "a calculated one from the Alexandria database", "space_group": "I-4", "cell": {"a": 5.052, "c": 7.704}, "sites": [["Ag", "2a", 0, 0, 0], ["Al", "2b", 0, 0, 0.5], ["Si", "2c", 0, 0.5, 0.25], ["O", "8g", 0.1226, 0.2632, 0.3718]]}}, "notes_on_the_results": {"notes": ["Through its 4 O, Ag shares corners with 4 Al and 4 Si. Through its 4 O, Al shares corners with 4 Ag and 4 Si. Through its 4 O, Si shares corners with 4 Ag and 4 Al.", "Another structure of this formula, one from the Materials Project in space group R3c, lies 38 meV per atom above the crystal.", "No moments survive from a start with parallel spins.", "The band gap is indirect, from a point near k = (0.1, 0.68, 0) to Γ. The least direct gap lies at Γ. Here k is in the reciprocal axes of the conventional cell."]}, "run_times": {"relaxation_and_ground_state": ["The learned potential PET-MAD, first guess at the structure, which DFT may not use (7 atoms): 11 s on 4 vCPUs (Intel Xeon).", "r²SCAN single point, 2 runs (7 atoms): 8 s (5×5×5 k-mesh, spin-polarised) and 13 s (432 k-points) on 4 vCPUs (AMD EPYC).", "r²SCAN relaxation (7 atoms, 5×5×5 k-mesh, 4 steps): 11 s on 4 vCPUs (AMD EPYC).", "r²SCAN single point with band energies, 3 runs (7 atoms, 5×5×5 k-mesh): from 10 s (bands at 15 k-points) to 14 s (bands at 88 k-points) on 4 vCPUs (AMD EPYC), summing to 36 s.", "Together these used 5.3 vCPU-minutes."]}}